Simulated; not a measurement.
{"formula": "Y2MnNpO8", "space_group": "C2/m", "property": "relaxed structure and formation energy", "method": {"name": "r²SCAN", "program": "dft", "known_error": "On compounds of Pa to Cm in our tests, with or without rVV10, it missed over 50 measured formation enthalpies by 0.07 to 0.08 eV per atom and 147 volumes by 2.2% on average."}, "notes": ["A learned potential took the relaxation's first steps, and DFT finished it. No distortion of lower symmetry was looked for, except any that an order of spins or orbitals brings, so the crystal may be unstable against one.", "The values with spin–orbit coupling rest on a further run, with no atom moved and the spins started along c. All the others leave it out. With Pa to Cm we haven't tested the coupling's effect on the formation energy against measurement, and it can differ much between functionals and between programs.", "The hull is built from a list of measured and predicted phases of these elements, in the same method. Most of those were relaxed by a learned potential and then loosely by DFT, which in a few left the potential's cell as it was.", "In our tests the cohesive energies of 22 transition metals missed by 0.4 eV per atom on average, and a compound carries its elements' errors in proportion.", "In our tests the cohesive energies of Th to Cm missed by up to 1 eV per atom.", "A label such as O1 counts that element's sites, in the structure's order.", "Our list of phases has no other structure of this formula, so none was compared.", "Neptunium has no stable isotope, so this crystal is radioactive.", "Its gap is called direct or indirect in the zone of the magnetic cell, which is twice as large as the crystal's primitive cell and folds its bands.", "r²SCAN can choose the wrong magnetic order, or give one to a crystal that really has none."], "caution": "Some of these results are doubtful; see the notes after them.", "structure": {"cell": {"a": 7.228, "b": 6.698, "c": 6.905, "beta": 95.85}, "sites": [["Y", "4i", 0.4646, 0, 0.2319], ["Mn", "2a", 0, 0, 0], ["Np", "2c", 0, 0, 0.5], ["O", "4g", 0, 0.2829, 0], ["O", "4h", 0, 0.2953, 0.5], ["O", "4i", 0.1572, 0, 0.2422], ["O", "4i", 0.2044, 0, 0.6929]], "relaxed_in": "r²SCAN", "before_relaxation": {"source": "a calculated one from the Alexandria database", "space_group": "C2/m", "cell": {"a": 7.312, "b": 6.794, "c": 6.954, "beta": 95.16}, "sites": [["Y", "4i", 0.4671, 0, 0.2334], ["Mn", "2a", 0, 0, 0], ["Np", "2c", 0, 0, 0.5], ["O", "4g", 0, 0.2852, 0], ["O", "4h", 0, 0.2939, 0.5], ["O", "4i", 0.1589, 0, 0.2446], ["O", "4i", 0.2038, 0, 0.6936]]}}, "values": {"formation_energy_eV_per_atom": -3.013, "energy_above_hull_meV_per_atom": 165, "cohesive_energy_eV_per_atom": 6.23, "band_gap_eV": 0.67, "gap_is_direct": true, "least_direct_gap_eV": 0.67, "density_g_per_cm3": 5.97, "volume_Å3_per_atom": 13.86, "magnetic_order": "antiferromagnetic", "kind_of_order_is_decided_in_this_method": true, "net_moment_μB_per_formula_unit": 0.0, "formation_energy_with_spin_orbit_eV_per_atom": -3.045, "band_gap_with_spin_orbit_eV": 0.61, "dimensions_of_bonding": 3, "is_polar": false, "nearest_neighbours_Å": {"Mn–O": 1.89, "Np–O": 1.89, "Y–O": 2.2}, "neighbours": {"Y": "6 O at 2.20 to 2.40 Å [YO₆ octahedron, angles 73 to 102°]", "Mn": "6 O (2 at 1.89, 2 at 1.92 and 2 at 2.71 Å) [MnO₄ square]", "Np": "6 O (2 at 1.89, 2 at 1.98 and 2 at 2.21 Å) [NpO₆ octahedron, uneven bonds, angles 82 to 98°]", "O1": "1 Mn at 1.89 Å and 2 Y at 2.20 Å", "O2": "1 Np at 1.98 Å and 2 Y at 2.30 Å", "O3": "1 Mn at 1.92 Å, 1 Np at 2.21 Å and 1 Y at 2.23 Å", "O4": "1 Np at 1.89 Å, 1 Y at 2.40 Å and 1 Mn at 2.71 Å"}, "shortest_distances_of_other_pairs_Å": {"Y–Y": 3.29, "Mn–Np": 3.45, "Y–Mn": 3.57, "Y–Np": 3.82}, "lowest_mixture_of_other_formulas": [{"formula": "Y2Mn2O7", "space_group": "Fd-3m", "share_of_atoms": 0.458, "formation_energy_eV_per_atom": -2.949, "structure_is_from": "the Materials Project"}, {"formula": "Y2NpO6", "space_group": "P4_2/mnm", "share_of_atoms": 0.375, "formation_energy_eV_per_atom": -3.552, "structure_is_from": "Alexandria"}, {"formula": "NpO3", "space_group": "I4/mcm", "share_of_atoms": 0.167, "formation_energy_eV_per_atom": -2.971, "structure_is_by_analogy": true}], "energy_above_that_mixture_meV_per_atom": 165}, "notes_on_the_results": {"notes": ["Through its 6 O, Y shares edges with 2 Y, and corners with 4 Mn and 4 Np. Through its 6 O, Mn shares edges with 2 Np, and corners with 8 Y. Through its 6 O, Np shares edges with 2 Mn, and corners with 8 Y.", "The formation energy is relative to hcp Y (ferromagnetic in r²SCAN, unlike the real metal; the moments lower that metal by about 40 meV per Y atom), antiferromagnetic δ-Mn (lower in r²SCAN than its usual form), α-Np and O₂ molecules.", "Spin–orbit coupling changes the gap by at most a third, and on average narrows the direct gaps by under a third of the least one, so the bands are taken not to be inverted by it.", "Without a U, the gap in r²SCAN of a compound with moments on an open d shell can be several times too narrow."]}, "run_times": {"relaxation_and_ground_state": ["The learned potential PET-OMat, first guess at the structure, which DFT may not use (12 atoms): 9 s on 4 vCPUs (AMD EPYC).", "r²SCAN single point, 6 runs (12 atoms, spin-polarised): from 26 s (72 k-points, light settings) to 42 s (64 k-points) on 4 vCPUs (Intel Xeon), summing to 3.5 min.", "r²SCAN single point, 8 runs (spin-polarised): from 12 s (24 atoms, 36 k-points, light settings) to 30 s (24 atoms, 128 k-points) on 16 vCPUs (Intel Xeon), summing to 2.6 min.", "r²SCAN relaxation (12 atoms, 108 k-points, spin-polarised, 8 steps): 64 s on 16 vCPUs (Intel Xeon).", "r²SCAN single point with band energies, 3 runs (24 atoms, spin-polarised): from 31 s (36 k-points, bands at 14 k-points) to 78 s (128 k-points, bands at 133 k-points) on 16 vCPUs, summing to 2.7 min.", "r²SCAN+SOC single point with band energies, 2 runs (24 atoms, 36 k-points): 2.9 min (bands at 14 k-points) and 19 min (with a search for the band edges over many further k-points) on 16 vCPUs (Intel Xeon).", "Together these used 7.9 vCPU-hours."]}}